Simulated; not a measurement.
{"formula": "GaAlAs2", "space_group": "I-42d", "property": "barrier to an ion's migration", "of": {"ion": "Al", "charge": 3, "mechanism": "interstitial", "path": "the easiest"}, "method": {"name": "r²SCAN in a supercell, on paths from nudged elastic bands in the learned potential PET-MAD", "program": "The DFT code, with UPET 0.3.1 and ASE 3.30 for the paths", "known_error": "For insulators' own interstitials we have compared only four barriers with measurements, and plain r²SCAN was 0.2 to 0.4 eV too low for F in three fluorites, and 0.06 for Ag in AgBr; the highest of those barriers is about 1.0 eV."}, "notes": ["The barrier is the least energy, above the lowest form of one isolated interstitial, at which the hops that were found join into an endless path. The energy to make the interstitial, its binding to other defects, and zero-point motion are left out.", "The supercell has 64 atoms and repeats every 11.3 Å, with the crystal's lattice held. The interstitial is made by adding Al³⁺, against a uniform background charge, so no polaron goes with it. A real interstitial may take a lower charge than that.", "The potential's own figures, the hops' lengths and the size corrections come from structures that the learned potential PET-MAD relaxed and DFT didn't. The potential was trained on r²SCAN, and has no notion of charge.", "Each energy has its own size correction, for the strain between the defect and its periodic copies, which the potential finds in a cell of 320 atoms.", "The search follows a limited number of forms and hops, and can miss a lower path.", "Fixed settings of the search for hops, unless a run says otherwise: BFGS relaxes the defect's forms to 0.015 eV/Å or for 150 steps, whichever comes first. Each hop is first relaxed halfway along, in up to 5 of the roomiest ways past the atoms in between. Only hops that may bear on a barrier, and a few more, get a band, by one of those ways. Another way gets one only if its middle lies below that band's top, so a lower way can be missed. A band starts with 5 to 9 images between its ends, and has springs of 1 eV/Å² and the improved tangent. FIRE moves it to 0.3 eV/Å or for 25 steps, and then, with its top image climbing and looser limits for the others, to 0.04 eV/Å or for 80 steps. A band that passes a resting place is split there. A top image that hasn't settled is then moved on its own, by BFGS. A hop is given up if its ends relax to other places, if over 0.12 eV/Å is left on its top image, or if an atom jumps over 2.2 Å between images. In a larger cell BFGS relaxes each form and saddle to 0.01 eV/Å or for 110 steps, with a saddle kept from moving along its unstable mode, or along its band if none is found. It counts as lost there if its fastest atom's distance to one of its 4 nearest neighbours changes by over 0.3 Å. Any band still running 120 minutes into the search is stopped, and so is any relaxation at 180 minutes.", "Fixed settings of the denser bands in PET-MAD: up to 12 hops that still have no saddle, and may decide the easiest path or the barrier that was asked for, get such bands from two starts, and keep the lower. Those have 7 to 35 images between their ends, whatever number the run has set, and springs of 5 eV/Å². FIRE moves them whole for up to 250 steps, and only then do their top images climb, by BFGS. They are given up 220 minutes into the search, and in this potential the search's other two limits on time are 180 minutes longer than usual.", "Fixed settings of DFT's correction of a hop: it takes up to 10 quasi-Newton steps, which start from the potential's force constants and move no atom over 0.2 Å. They end once the next is predicted to change the energy by under 0.02 eV, or 0.06 after the last that is allowed, and that change is added. A saddle whose first forces reach 0.15 eV/Å (rms) is also tested by a step off it, if any step is left.", "The remaining notes are on the crystal's structure and ground state.", "The gap in r²SCAN is typically 20 to 30% too narrow, by our tests."], "structure": {"cell": {"a": 5.672, "c": 11.349}, "sites": [["Ga", "4a", 0, 0, 0], ["Al", "4b", 0, 0, 0.5], ["As", "8d", 0.2501, 0.25, 0.125]], "relaxed_in": "r²SCAN", "starting_structure": "a calculated one from the Alexandria database"}, "values": {"barrier_eV": 1.01, "path_crosses_the_crystal": "along a, or along a like direction in a separate row", "hops_calculated_in_DFT": [{"between": "form A and form B", "length_Å": 2.37, "direction": "along ⟨221⟩", "saddle_above_the_lowest_form_eV": 1.01}, {"between": "form A and form B", "length_Å": 2.55, "direction": "along ⟨221⟩", "saddle_above_the_lowest_form_eV": 1.04}], "neighbours_of_the_moving_ion": {"at_the_limiting_saddle": "3 As at 2.45 Å, 2 Ga at 2.62 Å and 1 Al at 2.66 Å", "nearest_other_atom_there": "Al at 3.42 Å", "nearest_As_there_had_they_not_moved": "2.37 to 2.43 Å"}, "size_correction_in_the_barrier_eV": 0.01, "by_the_learned_potential_alone": {"barrier_eV": 0.89, "energies_along_the_limiting_hop_without_size_correction_eV": [0.0, 0.21, 0.68, 0.87, 0.69, 0.31, 0.19], "limiting_hop_bows_by_Å": 0.0}}, "ground_state": {"method": "r²SCAN", "program": "dft", "energy_above_hull_meV_per_atom": 4, "magnetic_order": "none"}, "notes_on_the_results": {"notes": ["As the potential relaxes it, without DFT, the interstitial can rest in several forms. Form A is at (0.50, 0.00, 0.00), with 4 As at 2.49 Å, 3 Al at 2.94 Å and 3 Ga at 2.98 Å. Form B, which is 0.29 eV higher, is at (0.25, 0.27, 0.37), with 2 Ga at 2.61 Å, 2 Al at 2.65 Å and 6 As at 2.73 to 2.99 Å.", "On the potential's interstitial and saddle, r²SCAN found forces of 0.17 eV/Å (rms). Relaxing them in r²SCAN moved atoms by up to 0.32 Å. That took 1 step for the interstitial and 2 steps for the saddle.", "Of 4 candidate hops, the potential has a finished band for each. With no correction for the cell's size, it has the limiting hop's top at 0.87 eV. The lowest hops that this calculation left to the potential are one from form B to form B, in which 2 atoms move together, by 2.53 and 2.53 Å, with its top at 1.37 eV; another from form B to form B, in which 2 atoms move together, by 2.53 and 2.53 Å, at 1.38 eV.", "Joining hops into one network in all three directions takes 1.04 eV, by a calculation that rests partly on structures which only the potential relaxed.", "In the supercell the potential has 0.87 eV for the saddle that limits its own easiest path, and on the same structures, with no atom moved, a second potential, PET-OMat, has 0.84 eV."]}, "run_times": {"this_property": ["The learned potential PET-MAD, relaxations and nudged elastic bands for an interstitial's hops, then single points of the smaller cell in PET-OMat (65 atoms, at least 4 paths, minima and saddles relaxed again with 321 atoms): 1.9 min on 16 vCPUs (AMD EPYC).", "The learned potential PET-MAD, finite-difference Hessian to precondition DFT's steps, 3 runs (65 atoms): 39 to 49 s each on 4 vCPUs (Intel Xeon), summing to 2.3 min.", "r²SCAN single point, 2 runs (65 atoms, 1 k-point, charged cell): 48 to 50 s each on 4 vCPUs (AMD EPYC).", "r²SCAN single point, 8 runs (65 atoms, 1 k-point, charged cell): 27 to 42 s each on 4 vCPUs (AMD EPYC), summing to 4.3 min.", "Together these used 64 vCPU-minutes."]}}